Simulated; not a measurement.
{"property": "binding energies and charge levels of a defect pair", "host": "α-quartz SiO₂", "formula": "SiO2", "space_group": "P3_221", "defect": "C on a site of O next to S on a site of O", "symbol": "C_O–S_O", "method": "The defects' values and the gaps are calculated by DFT, and not measured. The main ones are the hybrid HSE06's, with PBE0's and r²SCAN's beside them where those were obtained. The program is the DFT code, a plane-wave PAW code, at 420 eV, with one mean-value k-point in each supercell. In every functional the cell is held at r²SCAN's lattice, and the host's sites and the distances between them are r²SCAN's. At each charge r²SCAN relaxed many starts in the small cell (sites, bonds made or broken, spins and random moves), and the best of those in the main cell. HSE06 then relaxed the best few at the charges that might be stable, with further starts where a carrier might settle on one atom. PBE0, whose gap is wider, relaxed HSE06's lowest states again. Charged cells have Kumagai and Oba's correction (Phys. Rev. B 89, 195205), by our own code, with the static permittivity. Band edges are the perfect crystal's in the same functional, a hybrid's from a coarse mesh plus r²SCAN's change to a fine one, and they aren't shifted to the measured gap. As a check of the size, r²SCAN's lowest structures were relaxed again in the large cell. There is no spin–orbit coupling, dispersion term or vibrational energy. Each run's spin is collinear and fixed. Open shells with no net spin were tried only on dangling bonds in a covalent crystal, or where some moments had turned over by themselves. Holes on separate anions were mostly tried only with parallel spins, so their net spin is undecided.", "known_error": "Against 60 measured levels of pairs, most of them in Si and none a deep one in an oxide, this method's HSE06 missed by 0.09 eV on average and by at most 0.42, so close levels or spins may be in the wrong order, and 14 of the 60 came out metastable or at or beyond a band's edge. Against 18 measured binding energies HSE06 missed by 0.21 eV on average and by at most 0.74, nearly always binding too strongly. Other functionals' values weren't checked against measurements. Levels in wide-gap oxides and nitrides are probably less sure, since they move with the share of exact exchange. The large cell moved about 95% of r²SCAN's levels and bindings by 0.09 eV or less, though it tends to move a layered host's further. Searching 61 defects again, with three times the random moves, found a lower state in HSE06 for 5 of them, by 0.2 to 0.5 eV, and at 7 of 183 stable charges.", "definitions": "The two parts are nearest neighbours of their kinds of site, except where an atom has left its site and joins them, and an interstitial lies beside its partner or on an atom beside it. A binding energy is the separate parts' energy less the pair's, so it's positive where they attract. At a fixed charge the parts share it in the cheapest way that their counted states allow, which may leave a hole (h⁺) or an electron (e⁻) to the crystal. At a given Fermi level each has its own stable charge, and electrons come and go at that level. A neutral defect is the lowest of its neutral state and its charged ones with their carriers given to the crystal, at the band's edge or self-trapped. Each charge has the lowest sites, shape and spin that were found for it, so a level may join states on unlike sites. Levels are thermodynamic. Stable charges, structures and unlabelled values are HSE06's. A level at or just beyond an edge is of a localised state, and may lie inside the real gap, above all where HSE06's is too narrow. Another functional's values are for the same charges, from its own valence band, and may lie outside its own gap. They're left out where no such state was obtained in it, or its lowest isn't counted. A state isn't counted if a carrier has over 30% of its weight spread on the far half of the atoms, so shallow, hydrogen-like levels are missing, and such a donor or acceptor shows as charged across the gap. Nor is one in which the host breaks down at an extreme charge, by joining its anions with more holes than the parts bring or by further atoms leaving their sites, though most that have a milder charge's shape do count, as do most pairs with v_O at +2. Such states weren't searched in full. A state's energy is its cell's less the perfect cell's, with its electrons exchanged at the valence band's top and no reservoir for its atoms. Its nearest atoms are in Å from its middle. An atom's moment is the spin in its share of the cell, which can be a neighbour's dangling bond's. A small v is a vacancy.", "notes_with_values_in_HSE06_unless_they_name_another_method": ["Some of these results are doubtful; see the notes after them."], "band_gap_eV": {"HSE06": 7.78, "PBE0": 8.55, "r2SCAN": 6.6}, "binding_energies": {"at_fixed_charge": [{"reaction": "C_O(+2) + S_O(+1) → C_O–S_O(+3)", "binding_eV": {"HSE06": 0.73, "PBE0": 0.73, "r2SCAN": 0.86, "r2SCAN_in_the_large_cell": 0.76}}, {"reaction": "C_O(+2) + S_O(0) → C_O–S_O(+2)", "doubt": "Undecided, since in HSE06 it would move by +0.4 eV with the rearranged states that aren't counted.", "binding_eV": {"HSE06": 2.12, "PBE0": 2.11, "r2SCAN": 2.24, "r2SCAN_in_the_large_cell": 2.06}}, {"reaction": "C_O(+1) + S_O(0) → C_O–S_O(+1)", "binding_eV": {"HSE06": 2.58, "PBE0": 2.57, "r2SCAN": 2.64, "r2SCAN_in_the_large_cell": 2.56}}, {"reaction": "C_O(0) + S_O(0) → C_O–S_O(0)", "binding_eV": {"HSE06": 0.69, "PBE0": 0.67, "r2SCAN": 0.49, "r2SCAN_in_the_large_cell": 0.42}}, {"reaction": "C_O(-1) + S_O(0) → C_O–S_O(-1)", "binding_eV": {"HSE06": 0.93, "PBE0": 0.93, "r2SCAN": 0.93, "r2SCAN_in_the_large_cell": 0.98}}, {"reaction": "C_O(-2) + S_O(0) → C_O–S_O(-2)", "binding_eV": {"HSE06": 1.49, "PBE0": 1.49, "r2SCAN": 1.51, "r2SCAN_in_the_large_cell": 1.49}}], "by_fermi_level_in_HSE06": [{"fermi_level": "the valence band's top", "reaction": "C_O(+2) + S_O(+2) + e⁻ → C_O–S_O(+3)", "doubt": "Undecided, since in HSE06 it would move by -2.4 eV with the rearranged states that aren't counted.", "binding_eV": {"HSE06": 0.68}}, {"fermi_level": "mid-gap", "reaction": "C_O(0) + S_O(0) → C_O–S_O(0)", "binding_eV": {"HSE06": 0.69}}, {"fermi_level": "the conduction band's bottom", "reaction": "C_O(-2) + S_O(0) → C_O–S_O(-2)", "binding_eV": {"HSE06": 1.49}}], "between_neutral_defects_in_HSE06": {"binding_eV": {"HSE06": 0.69}, "with_their_carriers_in_the_crystal": []}}, "stable_charges_in_HSE06": [3, 2, 1, 0, -1, -2], "charge_transition_levels": [{"transition": "(+3/+2)", "above_valence_band_eV": {"HSE06": 0.16, "PBE0": 0.56, "r2SCAN": -0.6, "r2SCAN_in_the_large_cell": -0.53}, "below_conduction_band_in_HSE06_eV": 7.63}, {"transition": "(+2/+1)", "above_valence_band_eV": {"HSE06": 1.77, "PBE0": 2.17, "r2SCAN": 0.93, "r2SCAN_in_the_large_cell": 0.82}, "below_conduction_band_in_HSE06_eV": 6.01}, {"transition": "(+1/0)", "above_valence_band_eV": {"HSE06": 3.58, "PBE0": 3.97, "r2SCAN": 2.81, "r2SCAN_in_the_large_cell": 2.81}, "below_conduction_band_in_HSE06_eV": 4.21}, {"transition": "(0/-1)", "above_valence_band_eV": {"HSE06": 4.87, "PBE0": 5.25, "r2SCAN": 3.79, "r2SCAN_in_the_large_cell": 3.69}, "below_conduction_band_in_HSE06_eV": 2.92}, {"transition": "(-1/-2)", "above_valence_band_eV": {"HSE06": 5.12, "PBE0": 5.52, "r2SCAN": 4.3, "r2SCAN_in_the_large_cell": 4.33}, "below_conduction_band_in_HSE06_eV": 2.66}], "parts_alone": {"C_O": {"stable_charges_in_HSE06": [2, 0, -1, -2], "charge_transition_levels": [{"transition": "(+2/0)", "above_valence_band_eV": {"HSE06": 1.96, "PBE0": 2.35, "r2SCAN": 0.99, "r2SCAN_in_the_large_cell": 1.0}, "below_conduction_band_in_HSE06_eV": 5.82}, {"transition": "(0/-1)", "above_valence_band_eV": {"HSE06": 5.11, "PBE0": 5.51, "r2SCAN": 4.23, "r2SCAN_in_the_large_cell": 4.25}, "below_conduction_band_in_HSE06_eV": 2.68}, {"transition": "(-1/-2)", "above_valence_band_eV": {"HSE06": 5.67, "PBE0": 6.07, "r2SCAN": 4.89, "r2SCAN_in_the_large_cell": 4.83}, "below_conduction_band_in_HSE06_eV": 2.11}], "levels_of_metastable_charges_between": [{"transition": "(+2/+1)", "above_valence_band_eV": {"HSE06": 2.23, "PBE0": 2.62, "r2SCAN": 1.33, "r2SCAN_in_the_large_cell": 1.32}, "below_conduction_band_in_HSE06_eV": 5.55}, {"transition": "(+1/0)", "above_valence_band_eV": {"HSE06": 1.69, "PBE0": 2.08, "r2SCAN": 0.66, "r2SCAN_in_the_large_cell": 0.67}, "below_conduction_band_in_HSE06_eV": 6.1}]}, "S_O": {"stable_charges_in_HSE06": [2, 1, 0], "charge_transition_levels": [{"transition": "(+2/+1)", "above_valence_band_eV": {"HSE06": 0.05, "PBE0": 0.44, "r2SCAN": -0.95, "r2SCAN_in_the_large_cell": -1.18}, "below_conduction_band_in_HSE06_eV": 7.74}, {"transition": "(+1/0)", "above_valence_band_eV": {"HSE06": 1.55, "PBE0": 1.94, "r2SCAN": 0.78, "r2SCAN_in_the_large_cell": 0.77}, "below_conduction_band_in_HSE06_eV": 6.23}], "levels_at_or_just_beyond_an_edge_in_HSE06": [{"transition": "(0/-1)", "above_valence_band_eV": {"HSE06": 8.1, "PBE0": 8.5, "r2SCAN": 7.15, "r2SCAN_in_the_large_cell": 7.15}, "below_conduction_band_in_HSE06_eV": -0.31, "below_conduction_band_in_PBE0_eV": 0.05}]}}, "states": [{"method": "HSE06", "charge": 4, "stable_for_fermi_levels_eV": null, "net_spin_μB": 0, "structure": "One C lies 0.61 Å from a 2-fold site of O, with 1 S at 1.57 Å and 2 Si at 1.90 to 1.97 Å. One Si lies between the sites, with 3 O at 1.56 to 1.77 Å and 1 C at 1.97 Å. One S lies between the sites, with 1 C at 1.57 Å and 1 O at 1.74 Å. A 4-fold site of Si is empty, 1.67 Å from the C, 1.35 Å from the Si and 2.03 Å from the S. A 2-fold site of O is empty, 2.51 Å from the C, 2.95 Å from the Si and 1.60 Å from the S. The two empty sites are 1.62 Å apart.", "energy_eV": {"HSE06": -17.121}, "of_which_Kumagai_Oba_correction_eV": 5.745}, {"method": "HSE06", "charge": 3, "stable_for_fermi_levels_eV": [0.0, 0.16], "net_spin_μB": 1, "structure": "One C lies 0.30 Å from a 2-fold site of O, with 1 S at 1.56 Å and 2 Si at 1.90 Å. One Si lies between the sites, with 3 O at 1.57 to 1.76 Å and 1 C at 1.90 Å. One S lies between the sites, with 1 C at 1.56 Å, 7 O at 2.74 to 3.39 Å and 4 Si at 2.96 to 3.42 Å. A 4-fold site of Si is empty, 1.49 Å from the C, 1.53 Å from the Si and 1.66 Å from the S. A 2-fold site of O is empty, 2.56 Å from the C, 3.13 Å from the Si and 1.48 Å from the S. The two empty sites are 1.62 Å apart. Its largest moments, in μB, are 0.69 on S.", "energy_eV": {"HSE06": -17.807}, "of_which_Kumagai_Oba_correction_eV": 3.308, "nearest_atoms": ["C 0.34 -0.65 0.83", "Si -1.55 -0.47 0.74", "S 1.19 0.23 -0.13", "O -1.82 1.07 0.92", "O -1.88 -1.10 -0.66", "O -2.27 -1.47 1.99", "Si 1.12 -2.11 1.77", "Si 1.13 2.70 -2.19"]}, {"method": "HSE06", "charge": 2, "stable_for_fermi_levels_eV": [0.16, 1.77], "net_spin_μB": 0, "structure": "One C lies 0.40 Å from a 2-fold site of O, with 1 S at 1.62 Å and 2 Si at 1.87 to 1.91 Å. One Si lies between the sites, with 3 O at 1.58 to 1.79 Å and 1 C at 1.87 Å. One S lies between the sites, with 1 C at 1.62 Å, 2 Si at 2.37 to 2.99 Å and 4 O at 2.83 to 3.02 Å. A 4-fold site of Si is empty, 1.29 Å from the C, 1.43 Å from the Si and 1.76 Å from the S. A 2-fold site of O is empty, 2.34 Å from the C, 3.02 Å from the Si and 1.31 Å from the S. The two empty sites are 1.62 Å apart.", "energy_eV": {"HSE06": -17.649}, "of_which_Kumagai_Oba_correction_eV": 1.601, "nearest_atoms": ["C 0.31 -0.56 0.77", "Si -1.55 -0.41 0.76", "S 1.26 0.18 -0.30", "Si 0.97 2.07 -1.70", "O -1.92 1.11 0.95", "O -1.96 -1.09 -0.61", "O -2.30 -1.42 2.04", "Si 1.10 -2.01 1.73"], "next_state_found": {"method": "HSE06", "higher_by_eV": {"HSE06": 0.1}, "net_spin_μB": 0, "structure": "One Si lies between the sites, with 3 O at 1.57 to 1.75 Å and 1 C at 1.89 Å. One C lies 0.42 Å from a 2-fold site of O, with 1 S at 1.63 Å and 2 Si at 1.89 to 1.92 Å. One S lies 0.77 Å from a 2-fold site of O, with 1 C at 1.63 Å, 2 Si at 2.23 to 2.63 Å and 1 O at 2.80 Å. A 4-fold site of Si is empty, 1.56 Å from the Si, 1.20 Å from the C and 1.12 Å from the S."}}, {"method": "HSE06", "charge": 1, "stable_for_fermi_levels_eV": [1.77, 3.58], "net_spin_μB": 1, "structure": "One C lies between the sites, with 1 S at 1.76 Å and 2 Si at 1.86 to 1.87 Å. One S lies 0.78 Å from a 2-fold site of O, with 1 C at 1.76 Å and 2 Si at 2.18 to 2.28 Å. A 2-fold site of O is empty, 1.07 Å from the C and 2.76 Å from the S. Those two atoms are 1.76 Å apart. Its largest moments, in μB, are 0.72 on C and 0.10 on S.", "energy_eV": {"HSE06": -15.879}, "of_which_Kumagai_Oba_correction_eV": 0.44, "nearest_atoms": ["C 0.18 -0.10 -0.23", "S -1.29 -0.24 0.72", "Si -0.10 1.00 -1.70", "Si 1.50 -1.30 0.32", "Si -0.55 -1.54 2.31"], "next_state_found": {"method": "HSE06", "higher_by_eV": {"HSE06": 0.11}, "net_spin_μB": 1, "structure": "One C lies 0.47 Å from a 2-fold site of O, with 1 S at 1.75 Å and 2 Si at 1.85 to 1.88 Å. One S lies between the sites, with 1 C at 1.75 Å, 3 Si at 2.22 to 2.77 Å and 2 O at 2.80 Å. A 2-fold site of O is empty, 2.94 Å from the C and 1.22 Å from the S. Those two atoms are 1.75 Å apart. Its largest moments, in μB, are 0.74 on C and 0.11 on S."}}, {"method": "HSE06", "charge": 0, "stable_for_fermi_levels_eV": [3.58, 4.87], "net_spin_μB": 0, "structure": "One C lies between the sites, with 1 S at 1.77 Å and 2 Si at 1.79 Å. One S lies 0.84 Å from a 2-fold site of O, with 1 C at 1.77 Å and 2 Si at 2.15 to 2.23 Å. A 2-fold site of O is empty, 1.05 Å from the C and 2.77 Å from the S. Those two atoms are 1.77 Å apart.", "energy_eV": {"HSE06": -12.302}, "of_which_Kumagai_Oba_correction_eV": 0, "nearest_atoms": ["C 0.19 -0.09 -0.21", "S -1.31 -0.20 0.73", "Si -0.08 0.93 -1.65", "Si 1.42 -1.30 0.24", "Si -0.57 -1.54 2.24", "Si -3.25 -1.02 0.02"], "next_state_found": {"method": "HSE06", "higher_by_eV": {"HSE06": 0.32}, "net_spin_μB": 0, "structure": "One C lies 0.47 Å from a 2-fold site of O, with 1 S at 1.77 Å and 2 Si at 1.77 to 1.78 Å. One S lies between the sites, with 1 C at 1.77 Å, 3 Si at 2.16 to 2.70 Å and 2 O at 2.79 to 2.80 Å. A 2-fold site of O is empty, 2.94 Å from the C and 1.23 Å from the S. Those two atoms are 1.77 Å apart."}}, {"method": "HSE06", "charge": -1, "stable_for_fermi_levels_eV": [4.87, 5.12], "net_spin_μB": 1, "structure": "One Si lies between the sites, with 3 O at 1.61 to 1.62 Å and 1 C at 1.87 Å. One C lies 0.36 Å from a 2-fold site of O, with 3 Si at 1.82 to 1.87 Å. One S lies 0.43 Å from a 2-fold site of O, with 1 Si at 1.98 Å. A 4-fold site of Si is empty, 1.39 Å from the Si, 3.26 Å from the C and 1.67 Å from the S. Its largest moments, in μB, are 0.81 on C.", "energy_eV": {"HSE06": -7.437}, "of_which_Kumagai_Oba_correction_eV": 0.287, "nearest_atoms": ["Si 0.10 -0.43 -0.48", "C -0.25 -1.75 -1.75", "S -0.08 1.59 1.77", "O -0.40 -1.13 0.88", "O 1.66 -0.03 -0.45", "O -0.78 0.84 -0.99", "Si 0.24 -3.44 -1.29", "Si -1.32 -1.33 -3.16", "Si 1.29 2.90 2.31"], "next_state_found": {"method": "HSE06", "higher_by_eV": {"HSE06": 0.8}, "net_spin_μB": 1, "structure": "One C lies 0.33 Å from a 2-fold site of O, with 2 Si at 1.74 to 1.75 Å. One S lies 0.59 Å from a 2-fold site of O, with 2 Si at 2.07 to 2.10 Å. Those two atoms are 2.96 Å apart. Its largest moments, in μB, are 0.77 on C."}}, {"method": "HSE06", "charge": -2, "stable_for_fermi_levels_eV": [5.12, 7.78], "net_spin_μB": 0, "structure": "One Si lies between the sites, with 3 O at 1.63 to 1.65 Å and 1 C at 1.77 Å. One C lies 0.34 Å from a 2-fold site of O, with 3 Si at 1.75 to 1.77 Å. One S lies 0.50 Å from a 2-fold site of O, with 1 Si at 1.97 Å. A 4-fold site of Si is empty, 1.51 Å from the Si, 3.28 Å from the C and 1.82 Å from the S.", "energy_eV": {"HSE06": -2.319}, "of_which_Kumagai_Oba_correction_eV": 1.197, "nearest_atoms": ["Si 0.12 -0.53 -0.54", "C -0.23 -1.77 -1.76", "S -0.14 1.71 1.84", "O -0.24 -1.07 0.95", "O -0.74 0.81 -0.93", "O 1.67 0.00 -0.42", "Si 0.23 -3.40 -1.33", "Si -1.26 -1.35 -3.11", "Si 1.31 2.95 2.34"]}], "search": {"charges_tried": [-4, -3, -2, -1, 0, 1, 2, 3, 4], "r2SCAN_relaxations_in_the_small_cell": 609, "r2SCAN_relaxations_in_the_main_cell": 57, "HSE06_relaxations": 22}, "host_crystal": {"lattice": "relaxed in r²SCAN", "primitive_cell_Å": ["4.9208 0.0000 0.0000", "-2.4604 4.2615 0.0000", "0.0000 0.0000 5.4165"], "atoms_Å": ["Si 2.3079 0.0000 3.6110", "Si -1.1539 1.9987 1.8055", "Si 1.3064 2.2628 0.0000", "O -1.0889 3.1153 2.9720", "O 0.3069 1.7608 1.1665", "O 0.7820 3.6469 4.7775", "O 3.2424 0.6146 2.4444", "O 1.3715 1.1462 4.2499", "O 2.7673 2.5007 0.6389"], "static_permittivity_in_r2SCAN_xx_yy_zz": [4.4, 4.4, 4.6], "supercells": {"small": {"atoms": 72, "nearest_image_Å": 10.1}, "main": {"atoms": 144, "nearest_image_Å": 13, "matrix": [[-2, 1, 0], [-2, -3, 0], [2, 1, 2]], "k_point": [0.23, -0.23, -0.25]}, "large": {"atoms": 288, "nearest_image_Å": 16.9}}}, "notes_on_the_results": {"notes_with_values_in_HSE06_unless_they_name_another_method": ["C_O–S_O(+3) has a charge correction of 3.3 eV, so its energy is less sure.", "C_O–S_O(+3) fits a point charge poorly, so its correction may be off by 0.2 eV, by a rough estimate.", "C_O–S_O(-1) has rearranged so that its parts' sites are 5.22 Å apart, against 2.62 Å for the nearest such sites, so its binding and levels aren't those of a plain pair on nearest sites. One on neighbouring sites was 0.80 eV higher.", "C_O–S_O(-2) has rearranged so that its parts' sites are 5.22 Å apart, against 2.62 Å for the nearest such sites, so its binding and levels aren't those of a plain pair on nearest sites.", "C_O–S_O(+2) has a state in which atoms of the host have joined or left their sites, which isn't counted, whether the host or a guest holds the further holes. It would lie under the less positive charges for a Fermi level below 2.19 eV. The state that is given lies 0.42 eV above it.", "C_O–S_O(+4) has a state in which atoms of the host have joined or left their sites, which isn't counted, whether the host or a guest holds the further holes. It would lie under the less positive charges for a Fermi level below 0.51 eV.", "C_O(+3) has a state in which atoms of the host have joined or left their sites, which isn't counted, whether the host or a guest holds the further holes. It would lie under the less positive charges for a Fermi level below 0.35 eV.", "C_O(+4) has a state in which atoms of the host have joined or left their sites, which isn't counted, whether the host or a guest holds the further holes. It would lie under the less positive charges for a Fermi level below 1.23 eV.", "S_O(+2) moves, in r²SCAN, by +0.23 eV in the large cell, so its energy isn't converged with the size.", "As the cell gives it, S_O would also take the charge -2 within 0.3 eV of the conduction band. That isn't counted, as those electrons may be the host's own, and so may those of any level as near to that band.", "S_O(-2) has a state in which atoms of the host have left their sites to take the further electrons, which isn't counted. It would lie under the more positive charges for a Fermi level above 7.66 eV.", "S_O(+2) has a state in which atoms of the host have joined or left their sites, which isn't counted, whether the host or a guest holds the further holes. It would lie under the less positive charges for a Fermi level below 0.45 eV. The state that is given lies 0.40 eV above it.", "S_O(+3) has a state in which atoms of the host have joined or left their sites, which isn't counted, whether the host or a guest holds the further holes. It would lie under the less positive charges for a Fermi level below 0.45 eV.", "S_O(+4) has a state in which atoms of the host have joined or left their sites, which isn't counted, whether the host or a guest holds the further holes. It would lie under the less positive charges for a Fermi level below 0.17 eV."]}, "run_times": ["search of many r²SCAN relaxations, four at a time, in the small cell, 12 runs (72 atoms): 635 to 1,395 s each on 16 vCPUs (AMD EPYC).", "r²SCAN relaxation, in the main cell, 58 runs: 29 to 291 s each on 8 vCPUs (AMD EPYC, Intel Xeon).", "HSE06 band edges, in the primitive cell (9 atoms): 14 s on 32 vCPUs (AMD EPYC).", "r²SCAN band edges, in the primitive cell, 2 runs (9 atoms): 5 to 16 s each on 32 vCPUs (AMD EPYC).", "HSE06 relaxation, in the main cell, 23 runs: 5 to 30 s each on one H100.", "r²SCAN relaxation, in the large cell: 27 s on 32 vCPUs (AMD EPYC).", "r²SCAN relaxation, in the large cell, 6 runs: 6 to 10 s each on one H100.", "PBE0 relaxation, in the main cell, 7 runs: 5 to 8 s each on one H100.", "PBE0 band edges, in the primitive cell (9 atoms): 12 s on 32 vCPUs (AMD EPYC)."]}